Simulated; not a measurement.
{"formula": "BaS", "space_group": "Fm-3m", "property": "the elastic constants, and the bulk, shear and Young's moduli", "method": {"name": "small strains, starting from the crystal as relaxed in r²SCAN", "program": "VASP 6.6.1", "run_in": "r²SCAN", "as_run": ["VASP strained the relaxed crystal, in r²SCAN."], "in_general": "The cell is strained slightly along each independent direction, its atoms are relaxed, and the elastic constants are read from the stresses, in the ground state's own method and magnetic order. The moduli are Hill's means for a dense polycrystal at 0 K. They say how a perfect crystal gives at first, and nothing of when it yields or breaks. Our DFT code, VASP or ABINIT gives the forces and stresses, and our own scripts fit the constants to them. Outside our DFT code they also relax the atoms, and they correct VASP's stress for its cutoff."}, "notes": ["VASP strained the relaxed crystal, in r²SCAN."], "structure": {"cell": {"a": 6.427}, "sites": [["Ba", "4a", 0, 0, 0], ["S", "4b", 0.5, 0.5, 0.5]], "relaxed_in": "r²SCAN", "starting_structure": "a measured one from the Crystallography Open Database"}, "values": {"bulk_modulus_in_GPa": 44, "shear_modulus_in_GPa": 26, "Young's_modulus_in_GPa": 65}, "notes_on_the_results": {"notes": ["Elastic constants in GPa (atoms relaxed under strains of about 1%): C₁₁ = 98.2, C₁₂ = 17.6, C₄₄ = 19.1.", "A polycrystal, by Hill's mean: bulk modulus 44.5 GPa, shear modulus 25.9 GPa, Young's modulus 65.1 GPa, Poisson's ratio 0.26."]}, "run_times": {"this_calculation": ["The learned potential PET-OMat, finite-difference Hessian to precondition DFT's relaxation, 2 runs (2 atoms): 1 s each on 4 vCPUs (AMD EPYC).", "VASP, r²SCAN relaxation in a fixed cell for the elastic constants, 2 runs (2 atoms, 7×7×7 k-mesh, 1 step): 37 to 38 s each on 4 vCPUs (AMD EPYC).", "Together these used 5.1 vCPU-minutes."]}}